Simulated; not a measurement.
{"formula": "Hf2NbPt", "space_group": "P4/mmm", "property": "optical response and colour of a metal", "method": {"name": "r²SCAN", "program": "dft", "known_error": "In our tests on 21 metals, its reflectance near 633 nm missed the measured one by 4 percentage points in the median, but by 19 to 28 in copper, TiN and AuAl₂, and in an earlier test by 38 in VN."}, "notes": ["The spectrum is that of independent particles, without local fields or spin–orbit coupling. The free electrons' damping isn't calculated, but taken as 0.1 eV. The transitions between bands are smeared by 0.1 eV, and their lifetimes, which would smooth peaks and dips, are left out.", "A reflectance is a flat surface's at normal incidence, and the colour is that of its mirror reflection in daylight. They and ε are means over polarisations. The film is free-standing and has that mean ε, and the sunlight is AM1.5G. The sphere is far smaller than the wavelength, and a value for a range is a mean over photon energy.", "The lowest plasmon is taken as the first energy at which ε₁ rises through zero with an ε₂ under 2, or under 5 if that zero is sharp. The strongest peak of energy loss can lie far higher. Over 8 eV ε₁ often grazes zero, so the plasmon can be many eV wide, and another zero could have counted. Its energy hasn't been tested against measurement."], "structure": {"cell": {"a": 3.351, "c": 6.694}, "sites": [["Hf", "2g", 0, 0, 0.2555], ["Nb", "1c", 0.5, 0.5, 0], ["Pt", "1d", 0.5, 0.5, 0.5]], "relaxed_in": "r²SCAN", "starting_structure": "a calculated one from the Alexandria database"}, "values": {"unscreened_plasma_energy_of_free_electrons_eV": 5.61, "least_unscreened_plasma_energy_over_polarisations_eV": 4.28, "polarisation_of_plasmon_and_onset": "across c", "lowest_plasmon_eV": 13.49, "interband_onset_eV": null, "reflectance_percent": {"450 nm": 54, "550 nm": 59, "633 nm": 61, "650 nm": 62}, "permittivity_at_633_nm": {"ε1": -7.2, "ε2": 22}, "interband_ε2": {"0.5 eV": 66, "0.75 eV": 58, "1 eV": 37, "1.25 eV": 30, "1.5 eV": 27, "2 eV": 21, "3 eV": 11, "5 eV": 13}, "plasmonic_quality_−ε1/ε2_at_633_nm": 0.33, "colour_CIELAB": {"L*": 81, "a*": -1, "b*": 4, "C*": 4}, "sunlight_absorbed_by_an_opaque_piece_percent": 36, "daylight_through_a_10_nm_film_percent": 22, "width_of_hyperbolic_range_eV": 0.0, "absorption_of_a_small_sphere_in_water_um2_per_um3": {"400 to 700 nm": 17, "700 to 1350 nm": 4.4}, "mean_interband_ε2_from_800_to_2500_nm": 43}, "ground_state": {"method": "r²SCAN", "program": "dft", "energy_above_hull_meV_per_atom": 52, "magnetic_order": "none"}, "notes_on_the_results": {"notes": ["The free electrons' plasma energy is 5.61 eV (6.2 across c and 4.3 along c). The plasmon is given for light polarised across c, where the crystal conducts best. That polarisation's ε₁ first rises through zero at 3.53 eV, but with an ε₂ of 8.2 that is too damped to count as a plasmon. The lowest zero that is sharp, or has little loss, is the plasmon at 13.49 eV.", "Up to 8 eV, the mean ε₂ of the transitions between bands has a local peak of 15 at 4.4 eV. For light polarised across c, the ε₂ of the transitions between bands is already over 1 at 0.3 eV, the lowest energy that is looked at, so no onset is given. A clear window, in which it stays under 1 just above the plasmon, is looked for only where the plasmon lies under 5 eV.", "At 633 nm, by axis, ε is −9.7 + 24i across c and −2.1 + 17i along c. Depending on the polarisation, it reflects 65% across c and 54% along c, a contrast of 11 points.", "Between 0.5 and 5 eV, a small sphere of it in water absorbs with its most prominent peak at 3.60 eV, where its cross-section for each volume is 33 μm² per μm³ and ε is 0.42 + 8.0i for the polarisation that absorbs most. By 5 eV that cross-section has risen further, to 40. The sphere's plasmon needs ε₁ near −3.5 and a small ε₂.", "From 2.24 eV to 3.52 eV, ε₁ is negative for one polarisation and positive for another, and that is the widest of several such stretches. But to count as hyperbolic it has to be larger in size than ε₂ in both, and no such range is 0.05 eV wide. Within that stretch it comes nearest at 3.07 eV, where ε is −3.2 + 9.2i across c and 4.7 + 13i along c."]}, "run_times": {"this_property": ["r²SCAN single point with independent-particle optics (4 atoms, 810 k-points, 405-point k-mesh for the optics, 86 bands, k·p interpolation between the k-points): 48 s on 4 vCPUs (AMD EPYC)."]}}